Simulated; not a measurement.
{"formula": "TiTa3Nb3", "space_group": "P2_1/m", "property": "electric field gradients and quadrupole couplings", "method": {"name": "r²SCAN", "program": "dft", "known_error": "In our tests on 74 crystals, 83 quadrupole couplings of various elements lay typically 10% from the measured ones, and within 25% four times in five, though small ones can be far off."}, "notes": ["The gradients are for atoms at rest. Vzz is the tensor's principal value of largest size. A coupling is the size of eQVzz/h, for the isotope's tabulated quadrupole moment Q (Stone, IAEA, INDC(NDS)-0833, 2021). A site's number counts its element's sites in the structure's order.", "Spin–orbit coupling is left out, which can move the gradients at and beside Ta. In our tests it moved some heavy elements' by next to nothing, and Bi's in Bi₂Se₃ by over half."], "caution": "Some of these results are doubtful; see the notes after them.", "values": {"sites": {"Ti": {"Vzz_1e21_V_per_m2": 0.81, "asymmetry": 0.84, "isotope": "49Ti", "quadrupole_coupling_size_MHz": 4.86, "highest_NQR_line_MHz": 0.963}, "Ta1": {"Vzz_1e21_V_per_m2": -2.09, "asymmetry": 0.65, "isotope": "181Ta", "quadrupole_coupling_size_MHz": 160, "highest_NQR_line_MHz": 32.8}, "Ta2": {"Vzz_1e21_V_per_m2": 2.56, "asymmetry": 0.3, "isotope": "181Ta", "quadrupole_coupling_size_MHz": 196, "highest_NQR_line_MHz": 41.6}, "Ta3": {"Vzz_1e21_V_per_m2": 2.89, "asymmetry": 0.0, "isotope": "181Ta", "quadrupole_coupling_size_MHz": 222, "highest_NQR_line_MHz": 47.5}, "Nb1": {"Vzz_1e21_V_per_m2": -1.37, "asymmetry": 0.54, "Vzz_axis": "at 47° to its shortest bond (to Nb)", "isotope": "93Nb", "quadrupole_coupling_size_MHz": 10.6, "highest_NQR_line_MHz": 1.73}, "Nb2": {"Vzz_1e21_V_per_m2": -1.32, "asymmetry": 1.0, "isotope": "93Nb", "quadrupole_coupling_size_MHz": 10.2, "highest_NQR_line_MHz": 1.56}, "Nb3": {"Vzz_1e21_V_per_m2": -2.92, "asymmetry": 0.26, "Vzz_axis": "along a", "isotope": "93Nb", "quadrupole_coupling_size_MHz": 22.6, "highest_NQR_line_MHz": 3.75}}}, "structure": {"cell": {"a": 7.189, "b": 4.657, "c": 8.065, "beta": 111.96}, "sites": [["Ti", "2e", 0.2166, 0.25, 0.3217], ["Ta", "2e", 0.3611, 0.25, 0.0346], ["Ta", "2e", 0.5003, 0.25, 0.7447], ["Ta", "2e", 0.7845, 0.25, 0.1794], ["Nb", "2e", 0.0664, 0.25, 0.6099], ["Nb", "2e", 0.6414, 0.25, 0.4614], ["Nb", "2e", 0.931, 0.25, 0.8998]], "relaxed_in": "r²SCAN", "starting_structure": "a calculated one from the Alexandria database"}, "ground_state": {"method": "r²SCAN", "program": "dft", "energy_above_hull_meV_per_atom": 29, "magnetic_order": "none"}, "notes_on_the_results": {"notes": ["At Nb2, a coarser mesh of k-points changes the gradient by 5%.", "By Löwdin's projections, Nb1's d orbitals hold 4.44 electrons, and dxy + dx²−y² − (dxz + dyz)/2 − dz² is +0.01, with z along the axis of Vzz; Nb2's d orbitals hold 4.49 electrons, and dxy + dx²−y² − (dxz + dyz)/2 − dz² is −0.03, with z along the axis of Vzz; Nb3's d orbitals hold 4.46 electrons, and dxy + dx²−y² − (dxz + dyz)/2 − dz² is −0.01, with z along the axis of Vzz. These counts move charge from anions to cations, so they compare only between sites with like neighbours, and to about 0.03 electron. A positive imbalance makes Vzz more positive, but uneven p orbitals, which aren't counted, often outweigh it.", "At Ti, Ta1, Ta2 and Ta3, a coarser mesh of k-points may change the gradient by up to a quarter, or by 0.04 × 10²¹ V/m² where it is small.", "Where the asymmetry is near 1, Vzz's sign and axis say little."]}, "run_times": {"this_property": ["r²SCAN single point with electric field gradients, 2 runs (14 atoms): 19 s (378 k-points) and 27 s (770 k-points) on 16 vCPUs (AMD EPYC).", "r²SCAN single point (14 atoms, 378 k-points): 31 s on 16 vCPUs (AMD EPYC).", "Together these used 21 vCPU-minutes."]}}